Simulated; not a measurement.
{"formula": "NaLuS2", "space_group": "R-3m", "property": "the band gap in the modified Becke–Johnson potential, a semilocal stand-in for a hybrid", "method": {"name": "the mBJ potential, starting from the crystal as relaxed in r²SCAN", "program": "VASP 6.6.1", "run_in": "mBJ", "in_general": "Tran and Blaha's potential (2009) is made for gaps. It is self-consistent on the ground state's structure and magnetic order, without spin–orbit coupling. In our tests against measured gaps, it erred by 0.2 eV without bias for 29 common s–p semiconductors, where r²SCAN was 0.55 too low. mBJ averaged 0.7 too low for wide-gap insulators, 0.4 for empty d shells and 1.3 for copper(I). Open d shells can be far off. VASP gives the potential and its levels, and our own scripts find the band edges.", "caveats": ["The authors of mBJ fitted its two parameters to the measured band gaps of 23 solids, and this crystal may have been among them."]}, "values": {"band_gap_in_mBJ_in_eV": 3.43, "excess_of_the_least_direct_gap_over_the_band_gap_in_mBJ_in_eV": 0.84}, "structure": {"cell": {"a": 3.886, "c": 19.825}, "sites": [["Na", "3a", 0, 0, 0], ["Lu", "3b", 0, 0, 0.5], ["S", "6c", 0, 0, 0.2414]], "relaxed_in": "r²SCAN", "starting_structure": "a measured one from the Crystallography Open Database"}, "notes_on_the_results": {"notes": ["Band gap in mBJ, by VASP, on the structure that r²SCAN gave: 3.43 eV, indirect, from Γ to the zone-boundary point k = (0, 0.5, 1). The least direct gap is 4.28 eV, at the zone-boundary point k = (0, 0.5, 1). Here k is in the reciprocal axes of the conventional cell.", "The potential's strength c, which follows from the cell's mean of |∇ρ|/ρ, is 1.29. Becke and Johnson's own potential has c = 1.", "Band gap in r²SCAN itself, by our DFT code in the ground state: 2.68 eV, indirect, from Γ to the zone-boundary point k = (0, 0.5, 1)."]}, "run_times": {"this_calculation": ["VASP, mBJ ground state and band-edge search (4 atoms, 108 k-points): 50 s on 16 vCPUs (Intel Xeon)."]}}